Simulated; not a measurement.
{"formula": "PuRh2", "space_group": "Fd-3m", "property": "a calculation that gave no result", "of": {"calculation": "a slab", "settings": {"faces": 3, "most_electrons": 2100, "hybrid_electrons": 1200, "states": true, "thickness": 12, "hybrid": false}, "face": "(1 0 0)", "cut": "3 of 3"}, "method": {"name": "a slab, for the crystal as relaxed in r²SCAN", "program": "dft"}, "notes": ["The remaining notes are on the crystal's structure and ground state.", "A partly filled 5f shell has several states in r²SCAN, and a calculation can end in one that is up to 0.1 eV per atom above the lowest, with another gap and another ranking of the magnetic orders. In our tests, r²SCAN's volumes for metals with moments on plutonium ran from 6% too small to 10% too large.", "The ground state's moments on plutonium are the spins alone, without the orbital moments that spin–orbit coupling brings. The real moments on plutonium, and their order, may be quite different, and in many such metals they vanish.", "DFT can miss strong correlation in the 5f bands of plutonium, so the real states at the Fermi level may be quite different.", "r²SCAN can give a metal moments that are too large, or that the real one lacks, and can choose the wrong order."], "caution": "The crystal's structure or ground state is in some doubt; see the notes after the results.", "structure": {"origin_choice": 2, "cell": {"a": 7.519}, "sites": [["Pu", "8a", 0.125, 0.125, 0.125], ["Rh", "16d", 0.5, 0.5, 0.5]], "relaxed_in": "r²SCAN", "starting_structure": "a measured one from the Crystallography Open Database"}, "ground_state": {"method": "r²SCAN", "program": "dft", "energy_above_hull_meV_per_atom": 0, "magnetic_order": "ferromagnetic", "kind_of_order_is_decided_in_this_method": false}, "notes_on_the_results": {"notes": ["The slab of (1 0 0) gave no values. A run needed more time or memory than it was given.", "The remaining notes are on the crystal's structure and ground state.", "The magnetic order is undecided, since an order that lay near or below parallel spins in rougher runs has no final run on this structure.", "A distortion to a lower symmetry shifts atoms by up to 0.03 Å, which is averaged out in the structure that is given.", "Spin–orbit coupling takes the ground state's density of states at the Fermi level from 1.13 to 1.44 per eV per atom. So large a change may come from a sharp peak, and is then unreliable."]}, "run_times": {"this_calculation": ["The learned potential PET-OMat, first guess at the structure, which DFT may not use (24 atoms): 9 s on 4 vCPUs (AMD EPYC).", "The learned potential PET-OMat, screening and relaxations of candidate slabs, 3 runs (at most 96 atoms): from 1.9 min (1 face) to 8.2 min (5 faces) on 16 vCPUs (AMD EPYC), summing to 14 min.", "r²SCAN relaxation in a fixed cell, with its SCF unconverged, 4 runs (72 atoms, 16 k-points, spin-polarised, cell with vacuum): 91 min to 3.8 h each on 32 vCPUs (Intel Xeon), summing to 12 h.", "r²SCAN relaxation in a fixed cell, with its SCF unconverged, 7 runs (spin-polarised, cell with vacuum): from 12 min (24 atoms, 35 k-points) to 3.4 h (48 atoms, 28 k-points) on 16 vCPUs, summing to 14 h.", "r²SCAN relaxation in a fixed cell, out of memory, 5 runs (spin-polarised, cell with vacuum): from 6 s (48 atoms, 28 k-points) to 10 s (72 atoms, 16 k-points) on 32 vCPUs (Intel Xeon), summing to 39 s.", "r²SCAN relaxation in a fixed cell, 2 runs (24 atoms, 35 k-points, spin-polarised, cell with vacuum, 8 steps): 52 to 71 min each on 16 vCPUs (Intel Xeon).", "r²SCAN relaxation in a fixed cell (24 atoms, 35 k-points, spin-polarised, cell with vacuum, 8 steps): 1.7 h on 32 vCPUs (Intel Xeon).", "r²SCAN single point, 2 runs (24 atoms, spin-polarised): 36 min (88 k-points, cell with vacuum) and 2.3 h (616 k-points) on 16 vCPUs (Intel Xeon).", "r²SCAN single point, 2 runs (24 atoms, 88 k-points, spin-polarised, cell with vacuum): 55 to 63 min each on 32 vCPUs (Intel Xeon).", "r²SCAN single point, with its SCF unconverged, 3 runs (24 atoms, spin-polarised): from 31 min (88 k-points, cell with vacuum) to 70 min (616 k-points) on 16 vCPUs (Intel Xeon), summing to 2.4 h.", "r²SCAN single point, out of memory (24 atoms, 616 k-points, spin-polarised): 3 s on 32 vCPUs (Intel Xeon).", "Together these used 853 vCPU-hours."]}}